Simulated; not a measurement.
{"formula": "Bi2Te3", "space_group": "R-3m", "property": "the elastic constants, and the bulk, shear and Young's moduli, in a hybrid", "method": {"name": "small strains in a hybrid, starting from the crystal as relaxed in r²SCANh", "program": "dft", "run_in": "r²SCANh", "as_run": ["The DFT code strained the relaxed crystal in r²SCANh. Its stresses are corrected for a coarse k-mesh by runs of r²SCAN."], "by_quantity": ["bulk modulus: r²SCANh, Hill's mean"], "in_general": "The crystal is strained slightly along each independent direction, in the hybrid that relaxed it and its own magnetic order. Each cell's atoms are relaxed on a coarse k-mesh, and r²SCAN's change of stress on a fine one corrects for that, except in a magnetic or correlated insulator, or where a strain nearly closes r²SCAN's gap. The moduli are Hill's means at 0 K. The DFT code relaxes the crystal and each strained cell's atoms, and gives the stresses. Our own scripts combine them and fit the constants."}, "notes": ["The DFT code strained the relaxed crystal in r²SCANh. Its stresses are corrected for a coarse k-mesh by runs of r²SCAN."], "caution": "Some of these results are doubtful; see the notes after them.", "values": {"bulk_modulus_in_GPa": 20, "shear_modulus_in_GPa": 13, "Young's_modulus_in_GPa": 31}, "structure": {"cell": {"a": 4.4, "c": 32.513}, "sites": [["Bi", "6c", 0, 0, 0.3963], ["Te", "3a", 0, 0, 0], ["Te", "6c", 0, 0, 0.2181]], "relaxed_in": "r²SCANh", "starting_structure": "a measured one from the Crystallography Open Database"}, "notes_on_the_results": {"notes": ["Elastic constants in GPa (atoms relaxed under strains of about 1%, x along a and y in the plane of a and b): C₁₁ = 63.8, C₁₂ = 16.7, C₁₃ = 10.0, C₃₃ = 17.6, C₄₄ = 7.9, C₁₄ = −4.3.", "A polycrystal, by Hill's mean: bulk modulus 20.2 GPa, shear modulus 12.6 GPa, Young's modulus 31.3 GPa, Poisson's ratio 0.24. The crystal is so anisotropic that the mean is only a rough guide, since Reuss's and Voigt's bounds put the bulk modulus between 16.1 and 24.3 GPa and the shear modulus between 10.1 and 15.1 GPa.", "Held at the hybrid's lattice and not its own, and with its atoms relaxed, r²SCAN gives a bulk modulus of 20.9 GPa and a shear modulus of 13.4 GPa."]}, "run_times": {"this_calculation": ["r²SCAN relaxation in a fixed cell for the elastic constants, 5 runs (5 atoms, 392 k-points): from 8 s (3 steps) to 29 s (4 steps) on 16 vCPUs, summing to 1.8 min.", "r²SCANh relaxation in a fixed cell for the elastic constants, 4 runs (5 atoms, 50 k-points): from 54 s (1 step) to 4.0 min (3 steps) on 16 vCPUs, summing to 9.0 min.", "r²SCAN single point for the elastic constants, 8 runs (5 atoms): from 3 s (50 k-points) to 18 s (392 k-points) on 4 vCPUs, summing to 71 s.", "Together these used 2.9 vCPU-hours."]}}